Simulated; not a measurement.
{"formula": "Sc2Cu2Zn3", "space_group": "C2/m", "property": "surface energy and work function", "of": {"face": "(0 0 1)", "termination": "Zn, with Sc at 1.22 Å beneath it as cut"}, "method": {"name": "r²SCAN on a slab", "program": "dft", "known_error": "In our r²SCAN tests, work functions were 0.2 eV too low on average and up to 0.7 (37 faces of 16 crystals), and five elements' mean surface energies within 21% of measurement; compounds' are untested."}, "notes": ["The surface stress is rough: in our test on one face of a metal, it went from 0.8 to 1.9 N/m with the mesh and the thickness.", "The slab is bare and stoichiometric. A learned potential (PET-OMat) chose its cut and starting positions, from which r²SCAN relaxed it. A reconstruction may have been missed, and no other thickness was tried."], "structure": {"cell": {"a": 9.038, "b": 4.129, "c": 6.35, "beta": 111.79}, "sites": [["Sc", "4i", 0.3568, 0, 0.2282], ["Cu", "4i", 0.355, 0, 0.7947], ["Zn", "2a", 0, 0, 0], ["Zn", "4i", 0.1196, 0, 0.4354]], "relaxed_in": "r²SCAN", "starting_structure": "a calculated one from the Alexandria database", "slab": {"atoms": 21, "thickness_A": 17.7, "surface_cell": {"a": 4.13, "b": 4.97, "gamma": 114.6}}}, "values": {"surface_energy_J_per_m2": 1.51, "work_function_eV": 4.17, "tensile_surface_stress_averaged_over_directions_N_per_m": 1.2, "outer_atoms_move_out_from_slab_middle_A": {"Zn": -0.13}}, "ground_state": {"method": "r²SCAN", "program": "dft", "energy_above_hull_meV_per_atom": 18, "magnetic_order": "none"}, "notes_on_the_results": {"notes": ["The cut breaks 21.4 Sc–Zn (2.92 Å), 16.1 Zn–Zn (2.58 to 3.01 Å), 10.7 Cu–Zn (2.48 Å) and 5.4 Sc–Sc (3.46 Å) bonds per nm², for the two new faces together.", "Another cut of this face gives 1.5 J/m², as the mean of its two sides.", "Another cut of this face gives 1.51 J/m², as the mean of its two sides."]}, "run_times": {"this_property": ["The learned potential PET-OMat, first guess at the structure, which DFT may not use (7 atoms): 9 s on 4 vCPUs (AMD EPYC).", "The learned potential PET-OMat, screening and relaxations of candidate slabs, 3 runs (at most 112 atoms): from 36 s (1 face) to 3.4 min (14 faces) on 16 vCPUs (AMD EPYC), summing to 4.8 min.", "r²SCAN relaxation in a fixed cell, 6 runs (cell with vacuum): from 60 s (21 atoms, 81 k-points, 4 steps) to 5.3 min (56 atoms, 27 k-points, 5 steps) on 16 vCPUs (Intel Xeon), summing to 13 min.", "r²SCAN single point, 11 runs: from 37 s (7 atoms, 2,156 k-points) to 3.4 min (56 atoms, 70 k-points, cell with vacuum) on 16 vCPUs (Intel Xeon), summing to 18 min.", "Together these used 9.6 vCPU-hours.", "These runs were for 6 cuts of its faces together."]}}